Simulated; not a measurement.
{"formula": "MnCo5Zn2", "space_group": "I4/mmm", "property": "magnetic ground state among collinear orders", "method": {"name": "r²SCAN", "program": "dft", "known_error": "On metals of V to Ni other than oxides and halides in our tests, it told rightly whether a magnet has a net moment or is an antiferromagnet in 82 of 96, made strong magnets' net moments 14% too large on average, and gave moments to 13 of 22 that have no magnetic order. Its competing phases and elements may have used any of our builds. Put on one zero, their energies agreed within 0.13 meV per atom in nine of ten, but about one magnetic run in fifty ended in another state."}, "notes": ["The moments are spins alone, and a site's is that within a sphere whose radius is about 0.4 of its atom's shortest bond.", "A label such as Co1 counts that element's sites, in the structure's order.", "r²SCAN puts the magnetic metals Cr, Fe and Co too low in energy beside many of their compounds, so one that has been made can seem unstable, most of all where that element is among its competing phases.", "Plain r²SCAN's moments in the antiferromagnetic metals that we tested were about right where the measured ones are large, but 1 to 2 μB too high where those are about 2 μB or less. Plain r²SCAN also gives moments, small or large, to many metals that have no magnetic order."], "caution": "Some of these results are doubtful; see the notes after them.", "values": {"magnetic_order": "antiferromagnetic", "kind_of_order_is_decided_in_this_method": true, "net_moment_μB_per_formula_unit": 0.0, "site_moments_μB": {"Mn": [3.2, -3.2], "Co1": [2.23, -2.23], "Co2": [1.62, -1.62]}, "list_of_orders": [{"order": "the ground state's order (spins opposed in none of the Co2–Mn pairs at 2.43 Å, none of the Co2–Co2 pairs at 2.73 Å and all at 3.03 Å)", "energy_meV_per_magnetic_atom": -9.9}, {"order": "parallel spins", "energy_meV_per_magnetic_atom": 0}, {"order": "parallel spins on Mn, Co1 and Co2 with the smaller Co2 opposed", "energy_meV_per_magnetic_atom": 75}, {"order": "spins opposed in all of the Co2–Mn pairs at 2.43 Å, none of the Co2–Co2 pairs at 2.73 Å and all at 3.03 Å", "energy_meV_per_magnetic_atom": 195}, {"order": "Co opposed to Mn (spins opposed in all of the Co2–Mn pairs at 2.43 Å, none of the Co2–Co2 pairs at 2.73 Å and none at 3.03 Å)", "energy_meV_per_magnetic_atom": 206}]}, "structure": {"cell": {"a": 4.051, "c": 11.364}, "sites": [["Mn", "2a", 0, 0, 0], ["Co", "2b", 0, 0, 0.5], ["Co", "8g", 0, 0.5, 0.1199], ["Zn", "4e", 0, 0, 0.25]], "relaxed_in": "r²SCAN", "starting_structure": "a calculated one from the Alexandria database"}, "ground_state": {"method": "r²SCAN", "program": "dft", "energy_above_hull_meV_per_atom": 67}, "notes_on_the_results": {"notes": ["By their coarse meshes of k-points, the list's energies can be several meV off.", "Spins are parallel out to 2.86 Å, and opposed in all of the Co2–Co2 pairs at 2.96 Å and in none at 3.95 Å. The spins form (001) layers 1.4 to 3.0 Å apart, three up and three down.", "This is the lowest state found from 26 collinear starts. The list's distances and energies, per Mn or Co atom, are from rougher runs with fewer k-points, on the structure relaxed from parallel spins. With the two compared states relaxed and with the full k-points, this state lies 14.7 meV per Mn or Co atom below parallel spins. The list leaves out further states, from +157 up."]}}